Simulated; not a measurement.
{"material": "amorphous SiO₂/largely crystalline HfO₂ with an oxide layer of 50% B and 50% Sc", "family": "dipole layers between amorphous silica and largely crystalline hafnia", "design": {"dopant": "B", "codopant": "Sc", "share": 50}, "added_cations_1e14_per_cm2": {"B": 3.63, "Sc": 3.63}, "method": "Learned potentials made this structure. NEP89 quenched the two films, and PET-MAD relaxed them, and then, with every mass set to 25 u, melted the middle of the stack at 5000 K, held it at 3200 K for 4.5 ps, cooled it to 1400 K in 9 ps and then to 100 K, and relaxed it. r²SCAN at 500 eV (PAW, Γ point, dipole correction) then relaxed it for up to 12 steps, towards 0.12 eV/Å. Atoms tagged 0 stayed where the potentials put them, and those tagged 2 moved as one body. The undoped stacks' and crystalline oxides' values were calculated beforehand in the DFT code, with the same PAW files. A threshold shift is the vacuum step of a blank, which is the same stack with a layer of HfO₂, less this stack's.", "check_against_measurements": "This method missed its check: for six elements, differences between mean shifts were 0.32 V off, where 0.25 was allowed and predicting no change gives 0.44. That supports a large change's direction, and not its size. The other quantities are unchecked. No measured shift was compared for B. Measured with Sc alone, in other stacks: −0.05 V for a whole film of its oxide, with fixed charge taken out (Adachi et al., ECS Transactions 11(4), 157, 2007).", "limits": "There is no silicon channel, gate metal or fixed charge, and the layer was put at the interface by hand. The potentials have no explicit long-range electrostatics. PET-MAD's energies favour large dipoles more than r²SCAN's do, so it probably exaggerates differences between layers. The slab's free faces can set its gap. The melt's height is fixed by an assumed volume for each oxide, which the added thickness mostly repeats.", "note": "This is one small glass. Its step scatters from glass to glass by 0.6 to 1.2 V, depending on the layer, so only the mean of many is a prediction. A state's shares are as the DFT code divides it among the atoms, and another division would give other shares.", "zero_of_the_shifts": "The blank only adds HfO₂ to HfO₂, which should shift nothing, yet its vacuum step lies 0.26 ± 0.05 V from that of the stack with no layer, for an unknown cause. So the zero of these shifts is unsure by about that much, and those from the blank were mostly more negative than the measured ones. This layer's mean shift is negative from the blank and positive from the stack with no layer, so the calculation doesn't show which way it moves a threshold.", "threshold_shift_of_all_cells_V": {"mean": -0.208, "standard_error": 0.075, "cells": 126, "mean_from_the_stack_with_no_layer": 0.061}, "r2SCAN": {"vacuum_step_hafnia_less_silica_eV": -1.375, "slab_gap_eV": 4.314, "highest_filled_state_shares": {"O": 0.94, "Si": 0.0, "Hf": 0.04, "B": 0.0, "Sc": 0.02}, "lowest_empty_state_shares": {"O": 0.42, "Si": 0.0, "Hf": 0.56, "B": 0.01, "Sc": 0.01}, "threshold_shift_V": -0.149, "largest_force_left_eV_per_angstrom": 0.113, "dopants": {"B": {"effective_coordination_number": 2.96, "oxygen_bond_angstrom": 1.365, "share_of_its_oxygens_on_Si": 0.3, "share_of_its_oxygens_on_Hf": 0.5}, "Sc": {"effective_coordination_number": 4.62, "oxygen_bond_angstrom": 2.054, "share_of_its_oxygens_on_Si": 0.26, "share_of_its_oxygens_on_Hf": 0.74}}, "Si_O_Si_bridges": 44, "oxygens_on_one_Si": 8, "O_O_bonds": 0}, "structure_from_the_learned_potentials": {"cell_angstrom": [10.5, 10.5, 29.0], "elements": "O Si Si O O O Si O O O O Si O Si Si O Si Si O O O Si Si O O O O O O O O O Si O O O Si Si O O O Si O O O O Si O Si O Si O O O O Si O O Si Si O O Si Si O O Si O Si O O O Hf O O Hf O O Hf O O O Hf Hf Hf O O Hf O O Hf O O Hf O O O Hf O O O O O O Hf Hf O O O O O O O O O O O Hf Hf O O O O O O Hf Hf O O Hf O O Hf Hf Hf O O O O Hf O Hf Hf Hf B O Sc O B Sc O O Sc B O Sc O O O B O O O O", "tags": "11011110011110101111101110110111100101000000001100000110011111001001000012212211222112212211122211111112211121121222122111212212221122222111122111111111111111111111", "positions_angstrom": [[1.576, 2.823, 10.006], [1.703, 7.956, 9.596], [0.545, 3.571, 9.028], [0.379, 2.766, 12.331], [10.4, 4.676, 10.056], [8.228, 2.656, 12.056], [4.594, 2.013, 11.931], [4.433, 6.752, 5.441], [5.133, 9.379, 5.937], [8.442, 9.339, 10.743], [4.853, 5.457, 9.672], [10.01, 6.129, 10.672], [9.698, 0.712, 13.225], [8.955, 9.348, 7.078], [5.483, 8.139, 13.73], [5.259, 4.156, 5.497], [1.066, 5.803, 13.095], [7.044, 9.227, 11.59], [1.946, 4.752, 12.158], [4.844, 1.264, 10.516], [7.128, 5.109, 12.469], [8.358, 6.497, 8.332], [3.1, 7.841, 12.181], [5.54, 3.358, 11.796], [3.054, 2.442, 12.035], [4.256, 7.725, 7.879], [8.618, 6.493, 9.933], [10.134, 5.981, 12.285], [6.817, 6.023, 8.255], [4.974, 1.382, 13.343], [4.085, 6.633, 11.866], [6.566, 7.962, 12.482], [5.851, 0.361, 9.641], [9.848, 2.943, 8.054], [9.446, 10.3, 8.292], [4.034, 8.756, 13.215], [4.066, 5.213, 5.875], [1.732, 3.233, 11.604], [5.896, 3.523, 7.908], [5.955, 1.586, 5.982], [10.474, 4.151, 5.765], [6.244, 3.152, 6.362], [1.408, 8.662, 8.115], [2.59, 8.597, 5.874], [10.284, 9.016, 6.152], [8.441, 7.936, 7.652], [7.165, 3.782, 11.598], [9.79, 1.099, 10.606], [6.064, 0.06, 6.596], [7.864, 3.404, 6.175], [1.165, 8.214, 6.582], [2.559, 4.74, 5.428], [1.379, 4.453, 7.931], [7.382, 0.927, 9.6], [1.809, 7.259, 13.001], [1.242, 4.994, 6.379], [0.971, 6.608, 6.411], [2.471, 6.55, 9.366], [9.62, 1.81, 12.067], [8.799, 0.136, 9.768], [5.9, 9.45, 10.453], [7.192, 4.063, 10.004], [9.262, 3.897, 6.84], [3.867, 6.323, 8.668], [2.564, 8.661, 10.819], [5.434, 0.229, 8.096], [4.122, 8.143, 6.281], [0.328, 7.463, 10.238], [6.134, 4.733, 8.969], [9.126, 5.378, 7.481], [7.634, 10.082, 6.439], [3.843, 5.244, 7.474], [2.566, 10.282, 15.863], [5.512, 7.677, 21.756], [5.51, 10.4, 21.562], [8.932, 0.26, 19.366], [9.011, 7.677, 21.754], [7.263, 5.191, 23.517], [0.82, 4.306, 16.405], [7.104, 3.546, 15.705], [9.014, 10.4, 21.562], [0.26, 2.75, 23.567], [9.011, 3.898, 23.144], [3.746, 2.174, 17.883], [5.664, 10.379, 19.418], [3.76, 5.191, 23.517], [9.009, 2.426, 21.754], [5.408, 2.33, 15.115], [3.76, 7.999, 23.569], [7.261, 2.749, 23.572], [8.821, 5.35, 19.38], [0.256, 1.231, 19.921], [7.373, 4.055, 18.764], [9.012, 9.147, 23.146], [0.262, 7.999, 23.568], [0.262, 10.442, 23.519], [3.71, 1.425, 15.805], [1.763, 10.404, 19.464], [6.995, 0.943, 14.948], [7.156, 6.318, 19.963], [3.526, 8.693, 16.321], [8.451, 8.416, 16.33], [10.402, 9.309, 19.226], [0.26, 5.192, 23.517], [2.012, 3.897, 23.143], [5.896, 5.178, 15.935], [8.624, 1.107, 17.534], [4.901, 3.468, 16.883], [7.261, 10.44, 23.519], [3.716, 0.934, 19.74], [10.222, 2.891, 15.826], [9.013, 5.151, 21.559], [1.92, 6.1, 17.754], [2.012, 10.4, 21.562], [5.512, 5.151, 21.561], [5.512, 2.426, 21.756], [4.959, 8.663, 19.042], [5.512, 3.898, 23.144], [7.261, 6.562, 22.043], [0.328, 6.142, 19.869], [2.086, 3.467, 17.788], [9.868, 4.494, 17.799], [2.012, 2.426, 21.754], [7.253, 1.173, 20.035], [3.761, 2.75, 23.57], [3.761, 1.311, 22.045], [5.62, 5.003, 19.362], [7.262, 7.999, 23.571], [2.01, 5.151, 21.561], [2.011, 9.147, 23.145], [5.558, 0.823, 17.616], [3.754, 6.218, 19.861], [0.26, 6.561, 22.043], [5.512, 9.148, 23.146], [0.26, 1.311, 22.044], [2.011, 7.678, 21.752], [3.761, 10.441, 23.52], [1.196, 0.045, 14.435], [9.493, 9.959, 15.107], [2.321, 4.914, 19.383], [2.247, 8.54, 18.917], [7.26, 1.312, 22.045], [3.761, 6.562, 22.043], [0.574, 7.607, 18.338], [8.299, 7.164, 16.956], [5.157, 5.978, 17.649], [8.587, 3.042, 16.937], [4.882, 4.144, 14.389], [6.728, 10.451, 14.029], [7.232, 10.326, 16.763], [0.948, 5.318, 14.637], [0.372, 8.5, 16.475], [5.18, 5.306, 12.755], [10.37, 0.121, 14.245], [2.138, 0.628, 17.631], [3.828, 7.588, 17.967], [7.445, 9.561, 18.612], [6.151, 9.331, 14.666], [9.047, 6.994, 18.102], [9.708, 8.934, 15.965], [5.423, 6.692, 14.461], [4.012, 3.68, 19.429], [7.106, 10.425, 12.72], [7.576, 6.212, 16.409]]}, "structure_after_r2SCAN": {"cell_angstrom": [10.5, 10.5, 29.0], "elements": "O Si Si O O O Si O O O O Si O Si Si O Si Si O O O Si Si O O O O O O O O O Si O O O Si Si O O O Si O O O O Si O Si O Si O O O O Si O O Si Si O O Si Si O O Si O Si O O O Hf O O Hf O O Hf O O O Hf Hf Hf O O Hf O O Hf O O Hf O O O Hf O O O O O O Hf Hf O O O O O O O O O O O Hf Hf O O O O O O Hf Hf O O Hf O O Hf Hf Hf O O O O Hf O Hf Hf Hf B O Sc O B Sc O O Sc B O Sc O O O B O O O O", "tags": "11011110011110101111101110110111100101000000001100000110011111001001000012212211222112212211122211111112211121121222122111212212221122222111122111111111111111111111", "positions_angstrom": [[1.581, 2.821, 9.988], [1.686, 7.964, 9.572], [0.545, 3.571, 9.028], [0.396, 2.796, 12.319], [10.39, 4.668, 10.054], [8.25, 2.775, 12.048], [4.561, 1.983, 11.856], [4.433, 6.752, 5.441], [5.133, 9.379, 5.937], [8.473, 9.364, 10.717], [4.843, 5.433, 9.679], [9.993, 6.128, 10.644], [9.569, 0.764, 13.134], [8.955, 9.348, 7.078], [5.412, 8.171, 13.6], [5.259, 4.156, 5.497], [1.067, 5.848, 13.011], [7.051, 9.231, 11.52], [1.965, 4.806, 12.074], [4.784, 1.217, 10.457], [6.973, 5.155, 12.437], [8.358, 6.497, 8.332], [3.053, 7.938, 12.091], [5.542, 3.295, 11.732], [3.056, 2.497, 11.996], [4.256, 7.725, 7.879], [8.593, 6.496, 9.935], [10.114, 6.0, 12.254], [6.817, 6.023, 8.255], [4.877, 1.284, 13.245], [4.071, 6.781, 11.715], [6.563, 7.986, 12.426], [5.849, 0.351, 9.624], [9.848, 2.943, 8.054], [9.446, 10.3, 8.292], [3.984, 8.857, 13.107], [4.066, 5.213, 5.875], [1.732, 3.269, 11.568], [5.896, 3.523, 7.908], [5.955, 1.586, 5.982], [10.474, 4.151, 5.765], [6.244, 3.152, 6.362], [1.408, 8.662, 8.115], [2.59, 8.597, 5.874], [10.284, 9.016, 6.152], [8.441, 7.936, 7.652], [7.129, 3.824, 11.586], [9.772, 1.186, 10.554], [6.064, 0.06, 6.596], [7.864, 3.404, 6.175], [1.165, 8.214, 6.582], [2.559, 4.74, 5.428], [1.379, 4.453, 7.931], [7.369, 0.945, 9.602], [1.798, 7.304, 12.921], [1.242, 4.994, 6.379], [0.971, 6.608, 6.411], [2.476, 6.564, 9.368], [9.604, 1.892, 12.019], [8.8, 0.173, 9.753], [5.921, 9.411, 10.366], [7.2, 4.085, 9.995], [9.262, 3.897, 6.84], [3.867, 6.323, 8.668], [2.491, 8.756, 10.76], [5.434, 0.229, 8.096], [4.122, 8.143, 6.281], [0.314, 7.445, 10.193], [6.134, 4.733, 8.969], [9.126, 5.378, 7.481], [7.634, 10.082, 6.439], [3.843, 5.244, 7.474], [2.449, 10.277, 15.616], [5.268, 7.631, 21.489], [5.267, 10.354, 21.295], [8.707, 0.228, 19.108], [8.768, 7.63, 21.487], [7.02, 5.144, 23.25], [0.646, 4.28, 16.214], [6.902, 3.562, 15.49], [8.77, 10.354, 21.296], [0.017, 2.704, 23.3], [8.768, 3.851, 22.877], [3.526, 2.156, 17.672], [5.437, 10.358, 19.148], [3.517, 5.145, 23.25], [8.766, 2.38, 21.487], [5.242, 2.342, 14.977], [3.517, 7.953, 23.302], [7.017, 2.703, 23.306], [8.578, 5.304, 19.129], [0.025, 1.2, 19.66], [7.143, 4.014, 18.507], [8.769, 9.1, 22.879], [0.018, 7.952, 23.302], [0.019, 10.395, 23.253], [3.491, 1.484, 15.597], [1.527, 10.36, 19.195], [6.881, 1.013, 14.791], [6.915, 6.267, 19.698], [3.374, 8.681, 16.089], [8.256, 8.37, 16.091], [10.18, 9.286, 18.931], [0.017, 5.145, 23.25], [1.768, 3.85, 22.877], [5.697, 5.19, 15.725], [8.432, 1.082, 17.296], [4.713, 3.481, 16.726], [7.018, 10.393, 23.252], [3.488, 0.905, 19.487], [10.046, 2.892, 15.559], [8.77, 5.104, 21.293], [1.694, 6.04, 17.514], [1.769, 10.353, 21.295], [5.268, 5.105, 21.294], [5.268, 2.38, 21.49], [4.74, 8.643, 18.799], [5.268, 3.851, 22.877], [7.017, 6.516, 21.777], [0.094, 6.098, 19.623], [1.858, 3.402, 17.594], [9.643, 4.46, 17.558], [1.768, 2.379, 21.488], [7.02, 1.146, 19.768], [3.518, 2.704, 23.303], [3.518, 1.264, 21.778], [5.391, 4.949, 19.095], [7.018, 7.952, 23.304], [1.767, 5.104, 21.294], [1.768, 9.1, 22.878], [5.347, 0.798, 17.341], [3.516, 6.186, 19.609], [0.017, 6.515, 21.776], [5.269, 9.101, 22.879], [0.016, 1.264, 21.777], [1.767, 7.631, 21.486], [3.518, 10.394, 23.254], [1.05, -0.04, 14.232], [9.34, 9.965, 14.973], [2.094, 4.879, 19.159], [2.017, 8.49, 18.689], [7.017, 1.265, 21.779], [3.517, 6.516, 21.776], [0.354, 7.556, 18.102], [8.1, 7.134, 16.733], [4.942, 5.982, 17.421], [8.406, 3.004, 16.662], [4.685, 4.139, 14.208], [6.608, 10.524, 13.878], [7.052, 10.282, 16.512], [0.947, 5.336, 14.526], [0.17, 8.359, 16.218], [5.001, 5.3, 12.57], [10.223, 0.102, 14.107], [1.939, 0.573, 17.374], [3.607, 7.564, 17.734], [7.226, 9.528, 18.357], [6.06, 9.386, 14.538], [8.819, 6.964, 17.889], [9.522, 8.871, 15.751], [5.253, 6.715, 14.285], [3.777, 3.645, 19.22], [7.035, 10.475, 12.589], [7.387, 6.176, 16.183]]}, "run_times": ["melt and quench of 2 cells with the learned potential PET-MAD, 64 runs (164 atoms): 2,344 to 6,112 s each on 4 vCPUs (AMD EPYC, Intel Xeon).", "r²SCAN relaxation, 128 runs (164 atoms): 100 to 1,274 s each on 16 vCPUs (AMD EPYC, Intel Xeon).", "HSE06 single point, 4 runs (164 atoms): 484 to 896 s each on 16 vCPUs (AMD EPYC, Intel Xeon)."]}